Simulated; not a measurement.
{"formula": "CsI", "space_group": "Pm-3m", "property": "the elastic constants, and the bulk, shear and Young's moduli, in a hybrid", "method": {"name": "small strains in a hybrid, starting from the crystal as relaxed in r²SCAN0", "program": "dft", "run_in": "r²SCAN0", "as_run": ["The DFT code strained the relaxed crystal in r²SCAN0. Its stresses are corrected for a coarse k-mesh by runs of r²SCAN."], "in_general": "The crystal is strained slightly along each independent direction, in the hybrid that relaxed it and its own magnetic order. Each cell's atoms are relaxed on a coarse k-mesh, and r²SCAN's change of stress on a fine one corrects for that, except in a magnetic or correlated insulator, or where a strain nearly closes r²SCAN's gap. The moduli are Hill's means at 0 K. The DFT code relaxes the crystal and each strained cell's atoms, and gives the stresses. Our own scripts combine them and fit the constants."}, "notes": ["The DFT code strained the relaxed crystal in r²SCAN0. Its stresses are corrected for a coarse k-mesh by runs of r²SCAN."], "structure": {"cell": {"a": 4.609}, "sites": [["Cs", "1a", 0, 0, 0], ["I", "1b", 0.5, 0.5, 0.5]], "relaxed_in": "r²SCAN0", "starting_structure": "a measured one from the Crystallography Open Database"}, "values": {"bulk_modulus_in_GPa": 12, "shear_modulus_in_GPa": 7, "Young's_modulus_in_GPa": 18}, "notes_on_the_results": {"notes": ["Elastic constants in GPa (atoms relaxed under strains of about 1%): C₁₁ = 24.0, C₁₂ = 5.7, C₄₄ = 6.3.", "A polycrystal, by Hill's mean: bulk modulus 11.8 GPa, shear modulus 7.3 GPa, Young's modulus 18.2 GPa, Poisson's ratio 0.24.", "Held at the hybrid's lattice and not its own, and with its atoms relaxed, r²SCAN gives a bulk modulus of 12.2 GPa and a shear modulus of 7.5 GPa."]}, "run_times": {"this_calculation": ["r²SCAN relaxation in a fixed cell for the elastic constants, 3 runs (2 atoms, 256 k-points, 1 step): 3 to 8 s each on 4 vCPUs (AMD EPYC), summing to 17 s.", "r²SCAN0 relaxation in a fixed cell for the elastic constants, 2 runs (2 atoms, 32 k-points, 1 step): 8 to 17 s each on 16 vCPUs (AMD EPYC).", "r²SCAN single point for the elastic constants, 4 runs (2 atoms): from 1 s (32 k-points) to 5 s (256 k-points) on 4 vCPUs (AMD EPYC), summing to 9 s.", "Together these used 8.4 vCPU-minutes."]}}